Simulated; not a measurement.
{"formula": "Mg5AgIn8", "space_group": "I-4", "property": "optical response and colour of a metal", "method": {"name": "r²SCAN", "program": "dft", "known_error": "In our tests on 21 metals, its reflectance near 633 nm missed the measured one by 4 percentage points in the median, but by 19 to 28 in copper, TiN and AuAl₂, and in an earlier test by 38 in VN."}, "notes": ["The spectrum is that of independent particles, without local fields or spin–orbit coupling. The free electrons' damping isn't calculated, but taken as 0.1 eV. The transitions between bands are smeared by 0.1 eV, and their lifetimes, which would smooth peaks and dips, are left out.", "A reflectance is a flat surface's at normal incidence, and the colour is that of its mirror reflection in daylight. They and ε are means over polarisations. The film is free-standing and has that mean ε, and the sunlight is AM1.5G. The sphere is far smaller than the wavelength, and a value for a range is a mean over photon energy.", "The lowest plasmon is taken as the first energy at which ε₁ rises through zero with an ε₂ under 2, or under 5 if that zero is sharp. The strongest peak of energy loss can lie far higher. Over 8 eV ε₁ often grazes zero, so the plasmon can be many eV wide, and another zero could have counted. Its energy hasn't been tested against measurement."], "structure": {"cell": {"a": 8.789, "c": 8.682}, "sites": [["Mg", "2a", 0, 0, 0], ["Mg", "8g", 0.1149, 0.3076, 0.6592], ["Ag", "2c", 0, 0.5, 0.25], ["In", "8g", 0.0625, 0.167, 0.324], ["In", "8g", 0.1144, 0.3236, 1.0006]], "relaxed_in": "r²SCAN", "starting_structure": "a calculated one from the Alexandria database"}, "values": {"unscreened_plasma_energy_of_free_electrons_eV": 4.79, "least_unscreened_plasma_energy_over_polarisations_eV": 4.54, "polarisation_of_plasmon_and_onset": "none, as they are those of the mean ε", "lowest_plasmon_eV": 11.08, "interband_onset_eV": null, "reflectance_percent": {"450 nm": 83, "550 nm": 82, "633 nm": 82, "650 nm": 82}, "permittivity_at_633_nm": {"ε1": -33, "ε2": 25}, "interband_ε2": {"0.5 eV": 156, "0.75 eV": 133, "1 eV": 91, "1.25 eV": 66, "1.5 eV": 50, "2 eV": 23, "3 eV": 7.1, "5 eV": 1.4}, "plasmonic_quality_−ε1/ε2_at_633_nm": 1.3, "colour_CIELAB": {"L*": 93, "a*": 0, "b*": -1, "C*": 1}, "sunlight_absorbed_by_an_opaque_piece_percent": 18, "daylight_through_a_10_nm_film_percent": 14, "width_of_hyperbolic_range_eV": 0.0, "absorption_of_a_small_sphere_in_water_um2_per_um3": {"400 to 700 nm": 6.4, "700 to 1350 nm": 1.7}, "mean_interband_ε2_from_800_to_2500_nm": 96}, "ground_state": {"method": "r²SCAN", "program": "dft", "energy_above_hull_meV_per_atom": 75, "magnetic_order": "none"}, "notes_on_the_results": {"notes": ["The free electrons' plasma energy is 4.79 eV (4.9 across c and 4.5 along c). With the transitions between bands, the lowest plasmon lies at 11.08 eV, where the mean ε₁ rises through zero and ε₂, with the free electrons' part, is 0.21.", "The mean ε₂ of the transitions between bands is already over 1 at 0.3 eV, the lowest energy that is looked at, so no onset is given. A clear window, in which it stays under 1 just above the plasmon, is looked for only where the plasmon lies under 5 eV.", "The absorption of a small sphere of it in water has no strong, clear peak between 0.5 and 5 eV, but rises to 150 μm² per μm³ by 5 eV. The sphere's plasmon needs ε₁ near −3.5 and a small ε₂.", "From 0.54 eV to 0.77 eV, ε₁ is negative for one polarisation and positive for another. But to count as hyperbolic it has to be larger in size than ε₂ in both, and no such range is 0.05 eV wide. Within that stretch it comes nearest at 0.64 eV, where ε is −51 + 164i across c and 22 + 130i along c."]}, "run_times": {"this_property": ["r²SCAN single point with independent-particle optics (14 atoms, 192 k-points, 48-point k-mesh for the optics, 181 bands, k·p interpolation between the k-points): 2.3 min on 4 vCPUs (Intel Xeon)."]}}